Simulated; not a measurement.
{"formula": "IrGe2", "space_group": "Cmce", "property": "Mössbauer parameters", "of": {"nucleus": "193Ir"}, "method": {"name": "r²SCAN", "program": "dft", "known_error": "These runs use's own PAW data, which differ from the ground state's."}, "notes": ["Spin–orbit coupling is left out, which can move the gradients at and beside Ir. In our tests it moved some heavy elements' by next to nothing, and Bi's in Bi₂Se₃ by over half."], "values": {"sites": {"Ir": {"isomer_shift_mm_per_s": 0.0, "quadrupole_splitting_mm_per_s": -0.55, "Vzz_1e21_V_per_m2": -3.55, "asymmetry": 0.09, "Vzz_axis": "along a (towards a neighbouring Ir)"}}}, "structure": {"cell": {"a": 11.533, "b": 5.84, "c": 5.851}, "sites": [["Ir", "8d", 0.1197, 0, 0], ["Ge", "8e", 0.25, 0.2489, 0.25], ["Ge", "8f", 0, 0.15, 0.6496]], "relaxed_in": "r²SCAN", "starting_structure": "a calculated one from the Alexandria database"}, "ground_state": {"method": "r²SCAN", "program": "dft", "energy_above_hull_meV_per_atom": 42, "magnetic_order": "none"}, "notes_on_the_results": {"notes": ["The parameters are for atoms at rest. Velocities are for the γ ray of 73 keV. The splitting has the sign of eQVzz, for the ground level's tabulated quadrupole moment Q of +751 mb (Stone, IAEA, INDC(NDS)-0833, 2021).", "By Löwdin's projections in the DFT code, Ir's d orbitals hold 8.06 electrons, and dxy + dx²−y² − (dxz + dyz)/2 − dz² is +0.05, with z along the axis of Vzz. These counts move charge from anions to cations, so they compare only between sites with like neighbours, and to about 0.03 electron. A positive imbalance makes Vzz more positive, but uneven p orbitals, which aren't counted, often outweigh it.", "The isomer shift is against Ir metal, from the density at the nucleus by a straight line that is fitted to the measured shifts of 7 sites. So few sites make the known error itself unsure, and five of them are complex ions, which we calculated in salts of our own choice."]}, "run_times": {"this_property": ["r²SCAN single point with electric field gradients (12 atoms, 972 k-points): 2.0 min on 4 vCPUs (Intel Xeon).", "r²SCAN single point with electric field gradients on a coarser k-mesh as a check (12 atoms, 560 k-points): 60 s on 4 vCPUs (Intel Xeon).", "r²SCAN single point (12 atoms, 560 k-points): 15 s on 16 vCPUs (AMD EPYC).", "Together these used 16 vCPU-minutes."]}}